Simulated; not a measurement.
{"series": "SiHSiH* → 2 SiH*, on the clean faces of conductors", "what_changes": "the face", "about": "These values are gathered from the members' own records, and the series may have further members that aren't given here. A pair of members is compared in the methods that have both. The methods disagree on it if two put it in opposite orders, each by more than any stated margin, and it's otherwise too close to tell if one is within that margin. Signs are counted likewise. A percentage is null where the mean size is within the margin. Agreement between methods doesn't show that they're right.", "quantities": [{"quantity": "the reaction's energy, in eV", "methods_and_checks": ["Plane-wave PAW DFT. rev-vdW-DF2 made the structures and vibrations, from starts that learned potentials proposed, and r²SCAN+rVV10, optB88-vdW and RPBE are single points on those structures. optB88-vdW is close kin to rev-vdW-DF2, so their agreement shows little, and RPBE has no dispersion, so it binds large fragments too weakly. A star marks what is adsorbed. Each fragment is alone in its cell on a clean face, where a film that grows is crowded and rough. Energies are electronic, with no zero-point energy unless they say so. Against 9 binding energies of H, O and small molecules on Ru, Rh and Ir, derived from measurements, the mean absolute error was 0.33 eV (29% of the mean size) in rev-vdW-DF2, 0.49 (43%) in r²SCAN+rVV10, 0.33 (29%) in optB88-vdW and 0.29 (25%) in RPBE. In rev-vdW-DF2, all of them were too strong. RPBE's error is mostly that of NH₃ and two alkanes, which it binds too weakly or not at all. In rev-vdW-DF2, 7 differences between them of over 0.2 eV (0.61 on average) were 25% off, and 100% had the right sign. So rev-vdW-DF2 missed our pass mark (0.2 eV and 25%, with differences under 50% off and 85% right in sign). Trends between faces are barely tested. No measured case had a halogen, a precursor or a large ligand, or was on Mo or a compound."], "members": [{"member": "Ir(100)", "rev-vdW-DF2": -2.45, "r²SCAN+rVV10": -2.8, "optB88-vdW": -2.31, "RPBE": -2.41}, {"member": "Mo(321)", "rev-vdW-DF2": -0.26, "r²SCAN+rVV10": -0.28, "optB88-vdW": -0.25, "RPBE": -0.16}, {"member": "Rh(100)", "rev-vdW-DF2": -0.04, "r²SCAN+rVV10": -0.03, "optB88-vdW": -0.06, "RPBE": -0.03}, {"member": "Rh(111)", "rev-vdW-DF2": -0.54, "r²SCAN+rVV10": -0.5, "optB88-vdW": -0.57, "RPBE": -0.44}, {"member": "Ru(10-11)", "rev-vdW-DF2": -0.05, "r²SCAN+rVV10": -0.04, "optB88-vdW": -0.07, "RPBE": -0.03}, {"member": "Ru(10-15)", "rev-vdW-DF2": -0.17, "r²SCAN+rVV10": -0.21, "optB88-vdW": -0.13, "RPBE": -0.11}], "agreement": {"margin": 0.05, "all methods but RPBE": {"on_each_member's_sign": {"agree": 4, "disagree": 0, "too_close_to_tell": 2}, "on_each_pair's_order": {"agree": 14, "disagree": 0, "too_close_to_tell": 1}}, "all methods": {"on_each_member's_sign": {"agree": 4, "disagree": 0, "too_close_to_tell": 2}, "on_each_pair's_order": {"agree": 13, "disagree": 0, "too_close_to_tell": 2}}, "r²SCAN+rVV10 against rev-vdW-DF2": {"on_each_member's_sign": {"agree": 4, "disagree": 0, "too_close_to_tell": 2}, "on_each_pair's_order": {"agree": 14, "disagree": 0, "too_close_to_tell": 1}, "mean_difference": -0.0583, "mean_absolute_difference_as_percent_of_the_mean_size": 13.4, "mean_absolute_difference_in_changes_between_members_as_percent_of_their_mean_size": 15.7}, "optB88-vdW against rev-vdW-DF2": {"on_each_member's_sign": {"agree": 4, "disagree": 0, "too_close_to_tell": 2}, "on_each_pair's_order": {"agree": 14, "disagree": 0, "too_close_to_tell": 1}, "mean_difference": 0.02, "mean_absolute_difference_as_percent_of_the_mean_size": 7.4, "mean_absolute_difference_in_changes_between_members_as_percent_of_their_mean_size": 7.8}, "RPBE against rev-vdW-DF2": {"on_each_member's_sign": {"agree": 4, "disagree": 0, "too_close_to_tell": 2}, "on_each_pair's_order": {"agree": 13, "disagree": 0, "too_close_to_tell": 2}, "mean_difference": 0.055, "mean_absolute_difference_as_percent_of_the_mean_size": 9.4, "mean_absolute_difference_in_changes_between_members_as_percent_of_their_mean_size": 5.2}}}, {"quantity": "the barrier, as the rise from the reactants to the highest of them, the top and the products, in eV", "methods_and_checks": ["Plane-wave PAW DFT. rev-vdW-DF2 made the structures and vibrations, from starts that learned potentials proposed, and r²SCAN+rVV10, optB88-vdW and RPBE are single points on those structures. optB88-vdW is close kin to rev-vdW-DF2, so their agreement shows little, and RPBE has no dispersion, so it binds large fragments too weakly. A star marks what is adsorbed. Each fragment is alone in its cell on a clean face, where a film that grows is crowded and rough. Energies are electronic, with no zero-point energy unless they say so. Against 15 barriers of small molecules on Ru, Rh, Ir and NiAl, derived from measurements (three are those of functionals that match molecular beams, one of them RPBE), the mean absolute error was 0.41 eV (46% of the mean size) in rev-vdW-DF2, 0.50 (55%) in r²SCAN+rVV10, 0.35 (39%) in optB88-vdW and 0.16 (18%) in RPBE. On average rev-vdW-DF2 put the 7 from the gas 0.56 eV (77%) too low, the 5 splittings on the surface 0.29 eV (31%) too low and the 3 recombinations 0.28 eV (22%) too high. In rev-vdW-DF2, 29 differences between them of over 0.2 eV (0.87 on average) were 58% off, and 86% had the right sign. So rev-vdW-DF2 missed our pass mark (0.2 eV and 25%, with differences under 50% off and 85% right in sign). RPBE met it. Trends between faces are barely tested. No measured case had a halogen, a precursor or a large ligand, or was on Mo or a silicide."]}]}